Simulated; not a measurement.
{"formula": "TlSrAsS4", "space_group": "P2_1/m", "property": "relaxed structure and formation energy", "method": {"name": "r²SCAN+rVV10", "program": "our DFT code"}, "notes": ["A learned potential took the relaxation's first steps, and DFT finished it. No distortion of lower symmetry was looked for, except any that an order of spins or orbitals brings, so the crystal may be unstable against one.", "The values with spin–orbit coupling rest on a further run, with no atom moved. All the others leave it out. In our tests on six compounds, our DFT code and VASP differed by 0.01 eV per atom on average in the coupling's effect on the formation energy.", "The hull is built from a list of measured and predicted phases of these elements, in the same method. Most of those were relaxed by a learned potential and then loosely by DFT, which in a few left the potential's cell as it was.", "Without spin–orbit coupling, which lowers free atoms of Tl, Pb, Bi and Po, the cohesive energy is too high.", "A label such as S1 counts that element's sites, in the structure's order.", "Our list of phases has no other structure of this formula, so none was compared.", "The gap in r²SCAN+rVV10 is typically 20 to 30% too narrow, by our tests."], "values": {"formation_energy_eV_per_atom": -0.93, "energy_above_hull_meV_per_atom": 0, "cohesive_energy_eV_per_atom": 3.74, "band_gap_eV": 1.97, "gap_is_direct": false, "least_direct_gap_eV": 2.06, "density_g_per_cm3": 4.47, "volume_Å3_per_atom": 26.28, "magnetic_order": "none", "formation_energy_with_spin_orbit_eV_per_atom": -0.906, "band_gap_with_spin_orbit_eV": 1.92, "least_direct_gap_with_spin_orbit_eV": 2.03, "dimensions_of_bonding": 3, "is_polar": false, "nearest_neighbours_Å": {"As–S": 2.15, "Sr–S": 2.99, "Tl–S": 3.2}, "neighbours": {"Tl": "8 S at 3.20 to 3.46 Å", "Sr": "8 S at 2.99 to 3.48 Å [1 more S at 4.04 Å]", "As": "4 S (1 at 2.15, 2 at 2.17 and 1 at 2.18 Å) [AsS₄ tetrahedron, angles 104 to 113°]", "S1": "1 As at 2.18 Å, 3 Sr (1 at 3.04 and 2 at 3.48 Å) and 1 Tl at 3.30 Å", "S2": "1 As at 2.15 Å, 1 Sr at 2.99 Å and 3 Tl (1 at 3.23 and 2 at 3.46 Å)", "S3": "1 As at 2.17 Å, 2 Sr at 3.06 and 3.11 Å and 2 Tl at 3.20 and 3.30 Å"}, "shortest_distances_of_other_pairs_Å": {"Sr–As": 3.59, "Tl–As": 3.8}, "lowest_mixture_of_other_formulas": [{"formula": "SrAsS3", "space_group": "P2_1/c", "share_of_atoms": 0.476, "formation_energy_eV_per_atom": -1.115, "structure_is_by_analogy": true}, {"formula": "Tl3AsS4", "space_group": "Pnma", "share_of_atoms": 0.381, "formation_energy_eV_per_atom": -0.375, "structure_is_from": "the Materials Project"}, {"formula": "SrS", "space_group": "Fm-3m", "share_of_atoms": 0.095, "formation_energy_eV_per_atom": -2.489, "structure_is_from": "the Materials Project"}, {"formula": "S", "share_of_atoms": 0.048}], "energy_above_that_mixture_meV_per_atom": -19}, "structure": {"cell": {"a": 6.813, "b": 6.688, "c": 8.455, "beta": 107.26}, "sites": [["Tl", "2e", 0.2275, 0.25, 0.4299], ["Sr", "2e", 0.2616, 0.25, 0.9437], ["As", "2e", 0.7077, 0.25, 0.8002], ["S", "2e", 0.882, 0.25, 0.0623], ["S", "2e", 0.9005, 0.25, 0.6392], ["S", "4f", 0.4986, 0.0053, 0.2454]], "relaxed_in": "r²SCAN+rVV10", "before_relaxation": {"source": "a calculated one from the Alexandria database", "space_group": "P2_1/m", "cell": {"a": 6.971, "b": 6.75, "c": 8.76, "beta": 106.1}, "sites": [["Tl", "2e", 0.2411, 0.25, 0.4341], ["Sr", "2e", 0.2594, 0.25, 0.9433], ["As", "2e", 0.7153, 0.25, 0.8084], ["S", "2e", 0.8834, 0.25, 0.0603], ["S", "2e", 0.9075, 0.25, 0.6509], ["S", "4f", 0.4893, 0.0047, 0.2351]]}}, "notes_on_the_results": {"notes": ["Through its 8 S, Tl shares faces with 2 Sr, edges with 4 Tl, 2 Sr and 3 As, and corners with 2 Tl, 4 Sr and 2 As. Through its 8 S, Sr shares faces with 2 Tl, edges with 2 Tl, 4 Sr and 4 As, and corners with 4 Tl and 2 Sr. Through its 4 S, As shares edges with 3 Tl and 4 Sr, and corners with 2 Tl.", "The formation energy is relative to hcp Tl, fcc Sr (ferromagnetic in r²SCAN+rVV10, unlike the real metal; the moments lower that metal by about 8 meV per Sr atom), grey As and orthorhombic S₈.", "No moments survive from a start with parallel spins.", "The band gap is indirect, from a point near k = (0, 0.38, 0.5) to the zone-boundary point k = (0.5, 0, −0.5). The least direct gap lies at the zone-boundary point k = (0.5, 0, −0.5). Here k is in the reciprocal axes of the conventional cell."], "on_the_method": {"known_error": "On compounds with a large volume per atom in our tests, it missed measured formation enthalpies by 0.06 eV per atom and volumes by 1.7% on average. Its competing phases and elements may have used any of our builds. Put on one zero, their energies agreed within 0.13 meV per atom in nine of ten, but about one magnetic run in fifty ended in another state."}}, "run_times": {"relaxation_and_ground_state": ["The learned potential PET-MAD, first guess at the structure, which DFT may not use (14 atoms): 11 s on 4 vCPUs (AMD EPYC).", "Our DFT code, r²SCAN+rVV10 single point, 2 runs (14 atoms): 6 s (3×3×3 k-mesh) and 13 s (24 k-points, spin-polarised) on 4 vCPUs (AMD EPYC).", "Our DFT code, r²SCAN+rVV10 relaxation, 2 runs (14 atoms): 11 s (24 k-points, 7 steps) and 14 s (96 k-points, 2 steps) on 16 vCPUs (Intel Xeon).", "Our DFT code, r²SCAN+rVV10 single point with band energies, 2 runs (14 atoms, 24 k-points): 11 s (bands at 42 k-points) and 16 s (bands at 85 k-points) on 16 vCPUs (Intel Xeon).", "Our DFT code, r²SCAN+rVV10+SOC single point with band energies (14 atoms, 3×3×3 k-mesh, bands at 12 k-points): 19 s on 16 vCPUs (Intel Xeon).", "Together these used 21 vCPU-minutes."]}}